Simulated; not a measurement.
{"formula": "Y7Ta3O18", "space_group": "P-1", "property": "refractive index and optical absorption", "method": {"name": "r²SCAN by independent particles, moved to HSE06's gap, without excitons, local fields, phonons or spin–orbit coupling", "program": "dft", "known_error": "In our tests on 54 crystals with direct gaps over 1.2 eV, it missed the refractive index measured below the gap by 3% on average, while Abbe numbers were about a quarter too high, and absorption near the edge was often only half the measured."}, "notes": ["The onsets share the error of HSE06's gap. In our tests on 35 oxides of early transition metals to which it gave over 4 eV, HSE06's gap was always wider than the measured one, mostly an edge of absorption, by 1.0 eV on average.", "The remaining notes are on the crystal's structure and ground state.", "In a wide-gap oxide of Ti, V, Nb, Ta, Mo or W, the gap in r²SCAN is typically 0 to 15% below the measured edge of absorption, by our tests."], "values": {"refractive_index_at_long_wavelengths": 2.03, "electronic_permittivity": 4.12, "refractive_index_at_589_nm": 2.07, "refractive_index_at_589_nm_by_polarisation": {"at 8° from c": 2.04, "at 8° from b": 2.08, "nearly perpendicular to the bc plane": 2.09}, "birefringence_at_long_wavelengths": 0.038, "birefringence_at_589_nm": 0.043, "abbe_number": 38, "onset_of_direct_absorption_at_1_per_μm_eV": 4.86, "onset_above_band_gap_eV": 0.3, "onset_of_direct_absorption_at_10_per_μm_eV": 5.62, "direct_absorption_at_589_nm_per_μm": 0, "efficiency_of_an_ideal_solar_cell_0.5_μm_thick_by_direct_absorption_percent": 0.0}, "structure": {"cell": {"a": 6.388, "b": 6.382, "c": 18.588, "alpha": 89.93, "beta": 90.02, "gamma": 70.53}, "sites": [["Y", "1a", 0, 0, 0], ["Y", "1g", 0, 0.5, 0.5], ["Y", "2i", -0.0052, 0.0098, 0.3945], ["Y", "2i", -0.0179, 0.017, 0.8012], ["Y", "2i", 0.0316, 0.5038, 0.3015], ["Y", "2i", 0.0347, 0.5016, 0.899], ["Y", "2i", 0.5005, 0.9641, 0.0996], ["Y", "2i", 0.4966, 0.9685, 0.7002], ["Ta", "1e", 0.5, 0.5, 0], ["Ta", "1f", 0.5, 0, 0.5], ["Ta", "2i", 0.4977, 0.5009, 0.4113], ["Ta", "2i", 0.5017, 0.4967, 0.2039], ["O", "2i", 0.1305, 0.1296, 0.0992], ["O", "2i", 0.1301, 0.1282, 0.7052], ["O", "2i", 0.1398, 0.138, 0.3019], ["O", "2i", 0.1362, 0.1375, 0.899], ["O", "2i", 0.1567, 0.623, 0.4061], ["O", "2i", 0.1708, 0.1119, 0.4907], ["O", "2i", 0.1751, 0.5735, 0.1905], ["O", "2i", 0.178, 0.5706, 0.013], ["O", "2i", 0.1797, 0.5715, 0.7854], ["O", "2i", 0.1762, 0.5826, 0.606], ["O", "2i", 0.4037, 0.3695, 0.4987], ["O", "2i", 0.4, 0.8565, 0.5922], ["O", "2i", 0.4185, 0.8254, 0.2121], ["O", "2i", 0.4251, 0.8234, 0.9877], ["O", "2i", 0.4436, 0.8158, 0.8126], ["O", "2i", 0.4349, 0.4369, 0.8987], ["O", "2i", 0.4499, 0.8258, 0.3956], ["O", "2i", 0.4436, 0.4387, 0.3064]], "relaxed_in": "r²SCAN", "starting_structure": "a calculated one from the Materials Project"}, "ground_state": {"method": "r²SCAN", "program": "dft", "energy_above_hull_meV_per_atom": 30, "magnetic_order": "none"}, "notes_on_the_results": {"notes": ["Every transition is moved up by 1.10 eV, which makes the least direct gap 4.73 eV, as in HSE06. The band gap in HSE06 is 4.55 eV, and without phonons nothing is absorbed between the two.", "The transition across r²SCAN's least direct gap, at Γ, is weak: its Kane energy 2|p|²/m is 0.38 eV, as a mean over polarisations. The first transition at that point whose mean Kane energy is 1 eV or more lies 1.17 eV higher.", "Some polarisation reaches 1 per μm at 4.73 eV, and at 5.11 eV all of them do, a spread of 0.39 eV. The first polarisation lies at 24° from b and the last at 54° from a, 89° apart.", "Up to 12 eV, the mean ε₂, smoothed, has a peak of 5.7 at 9.8 eV."]}, "run_times": {"this_property": ["HSE06 single point with band energies (56 atoms, 9 k-points, bands at 10 k-points): 74 s on 32 vCPUs (AMD EPYC).", "r²SCAN single point with independent-particle optics, 2 runs (56 atoms, 32 k-points): 61 s (1 k-point for the optics, 193 empty bands) and 35 min (257 empty bands) on 16 vCPUs (AMD EPYC).", "Together these used 10 vCPU-hours."]}}